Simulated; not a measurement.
{"formula": "Ca3MgAu4", "space_group": "P4/mmm", "property": "orbital make-up of the electronic states", "method": {"name": "r²SCAN, with Löwdin's projections of the states", "program": "our DFT code", "known_error": "In our tests on 61 crystals, our DFT code and VASP agreed within 0.05 eV on a centre and 1 point on a share nine times in ten, but another choice of orbitals often changes a share by 10 to 60% of itself, and typically moves a centre by 0.1 eV, or by 0.3 for an early metal's d and 0.7 for a metal's p."}, "notes": ["Our DFT code projects the states on free atoms' orbitals, made orthogonal by Löwdin's method, and our own script averages over energy, so counts and shares are approximate.", "A shell's centre is the mean energy of the middle 80% of its filled states, over all its element's atoms, and its marks are the means around their 10% and 90% points. Its count includes its share of the bonds, so a formally empty shell has one too.", "Energies are from the Fermi level, and states are counted down to −12 eV. A shell may have gaps between its marks, so its centre is a mean and needn't be a level. Weight in a distant band can pull a mark far out, and the centre too.", "Densities of states are of both spins, and are converged to about 5%, except beside narrow peaks and in dips. Those at the Fermi level are averaged over about 0.1 eV, so beside a steep edge they take in its tail.", "The empty d shell of Ca is projected on for the shares, and not for the counts.", "The d shell of Ca is wide enough to take in part of the neighbours' states, so its weight at the Fermi level can be too high.", "These states are calculated without spin–orbit coupling, which would split Au 5d."], "caution": "Some of these results are doubtful; see the notes after them.", "structure": {"cell": {"a": 3.54, "c": 14.042}, "sites": [["Ca", "1a", 0, 0, 0], ["Ca", "2g", 0, 0, 0.2618], ["Mg", "1b", 0, 0, 0.5], ["Au", "2h", 0.5, 0.5, 0.131], ["Au", "2h", 0.5, 0.5, 0.3961]], "relaxed_in": "r²SCAN", "starting_structure": "a calculated one from the Alexandria database"}, "values": {"filled_shells": {"Au 5d": {"electrons_per_atom": 9.8, "centre_eV": -4.78, "lower_mark_eV": -5.5, "upper_mark_eV": -4.0}}, "states_at_the_fermi_level_per_eV_per_atom": 0.56, "mean_states_per_eV_per_atom_in_ranges_from_the_fermi_level": {"−1.5 to 0 eV": 0.29, "−0.3 to 0 eV": 0.51, "0 to 0.3 eV": 0.51, "0 to 1.5 eV": 0.47}, "shares_at_the_fermi_level_percent": {"Ca 3d": 40, "Au 5d": 4, "the rest": 55}, "states_at_the_fermi_level_per_eV_per_atom_of_its_element": {"Ca 3d": 0.61, "Au 5d": 0.046}}, "ground_state": {"method": "r²SCAN", "program": "our DFT code", "energy_above_hull_meV_per_atom": 37, "magnetic_order": "none"}, "notes_on_the_results": {"notes": ["Within 1.5 eV of the Fermi level the density of states, per eV and atom and averaged over about 0.1 eV, is highest (0.56) at the Fermi level. Within 1.5 eV of the Fermi level it is lowest (0.17) at the lower end of that range.", "The rest of the states lies in shells that aren't named, such as most elements' outer s, or in no orbital, as between the atoms. At the Fermi level it is so large that the named shells are a poor description. Most metals' empty p shells aren't projected on, so their neighbours' counts and shares take in part of that weight."]}, "run_times": {"this_property": ["Our DFT code, r²SCAN single point with density of states, 2 runs (8 atoms, 300 k-points, 1,805-point k-mesh for the density of states): 12 to 16 s each on 16 vCPUs (AMD EPYC).", "Of these, the runs added for the analysis of the shells (methods run: r²SCAN) used 3.2 vCPU-minutes.", "Of these, the runs added for the analysis of the Fermi level (methods run: r²SCAN) used 4.3 vCPU-minutes.", "A calculation may also rest on runs that weren't added for it."]}}